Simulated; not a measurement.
{"formula": "ZrRhSn", "space_group": "P-62c", "property": "dilute substitutional solute", "of": {"solute": "Cu"}, "method": {"name": "r²SCAN supercell, relaxed in a fixed cell and corrected for its strain", "program": "dft", "known_error": "In pure non-magnetic metals, plain r²SCAN missed 22 measured heats of solution by 0.13 eV on average and up to 0.5, 32 changes of volume by 0.6 Å³ and up to 3.8, with transition metals' the worst, and 18 bindings with a vacancy by 0.07 eV and up to 0.2, and all three heats at saturation were 0.3 to 0.7 eV too high; no compound was checked."}, "notes": ["One atom of Cu took the place of one of Rh or Sn or Zr in a supercell of 54 atoms that repeats every 10.4 Å, and the atoms were relaxed in the fixed cell. Each of four unlike sites was calculated.", "An element's sites are numbered in the order in which the structure lists them.", "The values leave out spin–orbit coupling."], "values": {"replaces": "Rh", "site": ["Rh", "4f", "1/3", "2/3", 0.5355], "heat_of_solution_from_its_element_eV": 0.05, "chemical_potential_of_the_replaced_atom_for_that_heat_from_its_element_eV": -1.32, "heat_of_solution_at_saturation_eV": 0.16, "change_of_volume_Å3_per_solute_atom": -0.8}, "structure": {"cell": {"a": 7.352, "c": 7.299}, "sites": [["Zr", "6h", 0.0162, 0.4056, 0.25], ["Rh", "2b", 0, 0, 0.25], ["Rh", "4f", "1/3", "2/3", 0.5355], ["Sn", "6g", 0.7306, 0, 0]], "relaxed_in": "r²SCAN", "starting_structure": "a calculated one from the Materials Project"}, "ground_state": {"method": "r²SCAN", "program": "dft", "energy_above_hull_meV_per_atom": 0, "magnetic_order": "none"}, "notes_on_the_results": {"notes": ["Its heat of solution on Rh2 is 0.05 eV, counted from fcc Cu (space group Fm-3m). That is for the growth of the host that favours the solute most, with a chemical potential, counted from the element at 0 K, of −1.32 eV for Rh, in equilibrium with solid Zr₅Sn₄ from the Materials Project and solid ZrSn₂ from the Materials Project. The heat would be 0.38 eV on Sn, 0.47 eV on Rh1 and 1.27 eV on Zr, in the growth that favours each. So those differences needn't be site preferences. The Cu prefers the site of Rh2 to that of Sn by 0.99 eV where the host is grown poorest in Rh, the site of Rh2 to that of Sn by 0.20 eV where it is poorest in Sn, and the site of Rh2 to that of Sn by 0.73 eV where it is poorest in Zr. At saturation the heat on Rh2 is 0.16 eV, with chemical potentials, counted from the elements at 0 K, of 0.00 eV for Cu and −1.22 eV for Rh, in equilibrium with solid ZrCuSn from the Materials Project. The higher the heat at saturation, the less dissolves.", "With the Cu on Rh2, relaxing moves the nearest atoms: 3 Sn by 0.06 Å inwards; 6 Zr by 0.07 Å outwards; 1 Rh by 0.08 Å inwards. The Cu ends 0.14 Å off the site, and as nearest neighbours has 3 Sn at 2.69 Å, 6 Zr at 2.82 to 3.16 Å and 1 Rh at 2.91 Å. By the cell's stress and the host's bulk modulus, each atom of Cu would shrink the crystal by 0.8 Å³, or 4% of a mean atom's volume. The Cu has next to no moment.", "On Sn the Cu would change the volume by −6.9 Å³, and has 4 Rh at 2.69 Å and 6 Zr at 2.83 to 3.11 Å. On Rh1 it would change the volume by −1.0 Å³, and has 6 Sn at 2.68 Å and 3 Zr at 2.95 Å. On Zr it would change the volume by −1.4 Å³, ends 0.85 Å off the site, and has 3 Rh at 2.63 to 3.13 Å, 4 Sn at 2.71 to 3.08 Å and 1 Zr at 2.93 Å.", "No site between the atoms was calculated. Each cell was relaxed again after the Cu had been pushed 0.3 Å off its place, so that no symmetry could hold it. That gained no more than 0.02 eV. A lower form may still have been missed. Zero-point motion and the entropy of vibrations are left out."]}, "run_times": {"this_property": ["Choice of a supercell: 2 s on 16 vCPUs (AMD EPYC).", "r²SCAN single point, 11 runs: from 60 s (54 atoms, 3×3×3 k-mesh, spin-polarised) to 5.0 min (54 atoms, 175 k-points) on 16 vCPUs (AMD EPYC), summing to 25 min.", "r²SCAN relaxation in a fixed cell, 12 runs (54 atoms, 3×3×3 k-mesh): from 40 s (4 steps) to 3.2 min (9 steps) on 16 vCPUs (AMD EPYC), summing to 20 min.", "Together these used 12 vCPU-hours.", "Its runs, timed or not, include those on the perfect crystal, but not any shared ones behind its elements' energies and its competing phases."]}}